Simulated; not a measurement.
{"formula": "Ca4MgZn", "space_group": "P4/mmm", "property": "electric field gradients and quadrupole couplings", "method": {"name": "r²SCAN", "program": "dft", "known_error": "In our tests on 74 crystals, 83 quadrupole couplings of various elements lay typically 10% from the measured ones, and within 25% four times in five, though small ones can be far off."}, "caution": "Some of these results are doubtful; see the notes after them.", "values": {"sites": null}, "structure": {"cell": {"a": 3.79, "c": 13.662}, "sites": [["Ca", "2g", 0, 0, 0.3727], ["Ca", "2h", 0.5, 0.5, 0.156], ["Mg", "1a", 0, 0, 0], ["Zn", "1d", 0.5, 0.5, 0.5]], "relaxed_in": "r²SCAN", "starting_structure": "a calculated one from the Alexandria database"}, "ground_state": {"method": "r²SCAN", "program": "dft", "energy_above_hull_meV_per_atom": 17, "magnetic_order": "none"}, "notes_on_the_results": {"notes": ["The gradients are for atoms at rest. Vzz is the tensor's principal value of largest size, in 10²¹ V/m², and η its asymmetry. C_Q is the size of eQVzz/h, for ⁶⁷Zn, which has spin 5/2 and Q = +122 mb (Stone, IAEA, INDC(NDS)-0833, 2021). A site's number counts its element's sites in the structure's order. None is given as a value, since a gradient at Zn didn't settle.", "The gradient at Zn didn't settle, since its Vzz of about +0.01 changes by 0.10 on a coarser mesh of k-points.", "Vzz at other sites: Ca1 +0.38, Ca2 −0.20, Mg −0.04.", "At another element's site that isn't called unsure, a coarser mesh of k-points may change the gradient by up to a quarter, or by 0.04 × 10²¹ V/m² where it is small.", "The remaining notes are on the crystal's structure and ground state.", "The crystal lies 17 meV per atom above another structure of this formula, one built by analogy with a form of Ca₄MgAu, in space group F-43m."]}, "run_times": {"this_property": ["r²SCAN single point with electric field gradients (6 atoms, 1,936 k-points): 7 s on 16 vCPUs (AMD EPYC).", "r²SCAN single point with electric field gradients (6 atoms, 972 k-points): 21 s on 4 vCPUs (AMD EPYC).", "Together these used 3.3 vCPU-minutes."]}}